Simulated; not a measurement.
{"formula": "Sc2MgPt4Ga", "space_group": "P4/mmm", "property": "Bader charges", "method": {"name": "r²SCAN, with Bader's analysis of the density", "program": "our DFT code", "known_error": "In our tests on over 100 crystals, our DFT code's and VASP's mean charges of an element differed by 0.01 e in the median, and by about 0.3 e at most, in perchlorates, where our DFT code's match a calculation with all the electrons."}, "notes": ["A Bader charge is not an oxidation state: in a salt it's usually smaller, and in an alloy it also counts how the atoms share the space.", "Our own script averages the atoms' charges, and gives any maximum of the density on a bond between two like atoms of a non-metal or metalloid to those atoms.", "Electrons between the atoms, as in an electride, count as an atom's unless the density has a maximum there.", "The values leave out spin–orbit coupling."], "caution": "The crystal's structure or ground state is in some doubt; see the notes after the results.", "values": {"mean_charges_e": {"Sc": 1.67, "Mg": 1.61, "Pt": -1.38, "Ga": 0.57}, "mean_basin_volumes_Å3": {"Sc": 9.6, "Mg": 5.3, "Pt": 23.3, "Ga": 12.7}}, "structure": {"cell": {"a": 4.71, "c": 5.879}, "sites": [["Sc", "1a", 0, 0, 0], ["Sc", "1d", 0.5, 0.5, 0.5], ["Mg", "1b", 0, 0, 0.5], ["Pt", "4i", 0, 0.5, 0.2472], ["Ga", "1c", 0.5, 0.5, 0]], "relaxed_in": "r²SCAN", "starting_structure": "a calculated one from the Open Quantum Materials Database"}, "ground_state": {"method": "r²SCAN", "program": "our DFT code", "energy_above_hull_meV_per_atom": 44, "magnetic_order": "none"}, "notes_on_the_results": {"notes": ["The remaining notes are on the crystal's structure and ground state.", "Started from a learned potential's guess instead, DFT relaxes the crystal into another form, with space group P4/mmm and 16.10 Å³ per atom, which is 6 meV per atom lower, and which the energy above the hull doesn't count."]}, "run_times": {"this_property": ["Our DFT code, r²SCAN single point with Bader charges (8 atoms, 720 k-points): 39 s on 4 vCPUs (Intel Xeon)."]}}